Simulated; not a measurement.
{"formula": "Tl2Pu2HfSe6", "space_group": "C2/m", "property": "band gap", "method": {"name": "HSE06, without phonons or spin–orbit coupling", "program": "dft", "known_error": "We have no test on such magnets, and in our tests on four magnetic dioxides of actinides HSE06 missed the measured gap by 0.3 eV on average."}, "notes": ["The least direct gap is taken within one spin.", "Spin–orbit coupling, which is left out, splits a partly filled f shell, and may change this gap markedly.", "Coordinates of k are in the reciprocal axes of the conventional cell.", "The remaining notes are on the crystal's structure and ground state.", "A partly filled 5f shell has several states in r²SCAN, and a calculation can end in one that is up to 0.1 eV per atom above the lowest, with another gap and another ranking of the magnetic orders.", "r²SCAN puts the filled 5f levels of plutonium too high and the empty ones too low, so the real gap may be much wider than r²SCAN's.", "r²SCAN+rVV10 can choose the wrong magnetic order, or give one to a crystal that really has none."], "caution": "The crystal's structure or ground state is in some doubt; see the notes after the results.", "structure": {"cell": {"a": 7.175, "b": 12.236, "c": 7.987, "beta": 107.83}, "sites": [["Tl", "4g", 0, 0.1714, 0], ["Pu", "4h", 0, 0.3328, 0.5], ["Hf", "2c", 0, 0, 0.5], ["Se", "4i", 0.2378, 0, 0.2956], ["Se", "8j", 0.2265, 0.1544, 0.7037]], "relaxed_in": "r²SCAN+rVV10", "starting_structure": "a calculated one from the Alexandria database"}, "values": {"band_gap_eV": 1.58, "gap_type": "indirect", "valence_top_at": "zone-boundary point k = (0, 0, 0.5)", "conduction_bottom_at": "zone-boundary point k = (0, 1, 0)", "least_direct_gap_eV": 2.01, "least_direct_gap_at": "Γ", "band_gap_with_spin_orbit_eV": null}, "ground_state": {"method": "r²SCAN+rVV10", "program": "dft", "energy_above_hull_meV_per_atom": 28, "band_gap_eV": 0.51, "band_gap_with_spin_orbit_eV": 0.53, "magnetic_order": "ferromagnetic", "kind_of_order_is_decided_in_this_method": false}, "notes_on_the_results": {"notes": ["Both edges belong to the majority spin.", "HSE06 with spin–orbit coupling isn't set up here for magnets. The change that the coupling makes in r²SCAN+rVV10 would leave a gap of 1.61 eV, but what it does to this partly filled shell there needn't hold in HSE06.", "The remaining notes are on the crystal's structure and ground state.", "The ground state's moments on plutonium are the spins alone, without the orbital moments that spin–orbit coupling brings. The real moments on plutonium, and their order, may be quite different, or they may vanish.", "The magnetic order is undecided, since the lowest states are too close to rank with confidence."]}, "run_times": {"this_property": ["HSE06 single point with band energies, 2 runs (11 atoms, 3×3×3 k-mesh, bands at 5 k-points, spin-polarised): 9.2 to 9.7 min each on 16 vCPUs (Intel Xeon).", "PBEsol+U single point, 2 runs (11 atoms, 8 k-points, spin-polarised): 19 to 50 s each on 4 vCPUs (Intel Xeon).", "PBEsol+U search for the lowest filling of the orbitals (11 atoms, 8 k-points, spin-polarised, light settings): 1.7 min on 4 vCPUs (Intel Xeon).", "Together these used 5.2 vCPU-hours."]}}